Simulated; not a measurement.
{"formula": "Li4NpO5", "space_group": "I4/m", "property": "infrared spectrum", "method": {"name": "r²SCAN, from the harmonic vibrations at Γ and the Born charges, with those charges from Berry phases, and with the electronic permittivity in HSE06", "program": "dft", "known_error": "In our tests of r²SCAN on 200 measured infrared and Raman lines of 41 crystals, half of the frequencies were within 1.6% and nine in ten within 7%, soft ones worst, but no intensity was compared with a measurement; none of those tests was on a magnet."}, "notes": ["In our tests HSE06's electronic permittivity was 5% below the measured one in MnO, and 7 to 25% below PBEsol+U's in four oxides.", "By symmetry, the optical modes are 4Ag + 4Bg + 2Eg, seen in Raman spectra alone; 3Au + 5Eu, seen in infrared spectra alone; and 2Bu, seen in neither.", "Only a few kinds of bond are examined in naming a mode's motion, so it may also stretch others.", "The lines are at their harmonic, transverse frequencies. Stability away from Γ wasn't calculated. Intensities are areas, averaged over directions and for a mole of the formula as it's written. A relative one has the largest as 100, and is null where symmetry forbids the line. Brackets give the direction of the field that is absorbed. Only the main shares of the kinetic energy are given.", "The values leave out spin–orbit coupling.", "The remaining notes are on the crystal's structure and ground state.", "A partly filled 5f shell has several states in r²SCAN, and a calculation can end in one that is up to 0.1 eV per atom above the lowest, with another gap and another ranking of the magnetic orders.", "The ground state's moments on neptunium are the spins alone, without the orbital moments that spin–orbit coupling brings. The real moments on neptunium, and their order, may be quite different, or they may vanish.", "r²SCAN puts the filled 5f levels of neptunium too high and the empty ones too low, so the real gap may be much wider than r²SCAN's, as it was by 1.5 to 2 eV in our tests of three dioxides.", "With spin–orbit coupling a gap in r²SCAN is usually too narrow, so it needn't be nearer the real one than the gap without.", "r²SCAN can choose the wrong magnetic order, or give one to a crystal that really has none."], "values": {"infrared_active_lines": 8, "strongest_line_cm-1": 593, "its_intensity_km_per_mol": 2207, "total_intensity_km_per_mol": 7495, "highest_polar_longitudinal_frequency_cm-1": 774, "lines": [{"frequency_cm-1": 191, "symmetry": "Ag", "relative_intensity": null, "raman_active": true, "kinetic_energy": "O 60%, Li 40%", "motion": "stretches Li–O"}, {"frequency_cm-1": 209, "symmetry": "Eg", "relative_intensity": null, "raman_active": true, "kinetic_energy": "O 53%, Li 47%", "motion": "stretches Li–O"}, {"frequency_cm-1": 210, "symmetry": "Au (∥ c)", "relative_intensity": 36, "raman_active": false, "kinetic_energy": "Li 55%, O 44%", "motion": "stretches Li–O"}, {"frequency_cm-1": 223, "symmetry": "Eu (⊥ c)", "relative_intensity": 27, "raman_active": false, "kinetic_energy": "Li 79%", "motion": "stretches Li–O"}, {"frequency_cm-1": 247, "symmetry": "Bu", "relative_intensity": null, "raman_active": false, "kinetic_energy": "O 61%, Li 39%", "motion": "stretches Li–O"}, {"frequency_cm-1": 260, "symmetry": "Au (∥ c)", "relative_intensity": 0, "raman_active": false, "kinetic_energy": "O 38%, Li 35%, Np 28%"}, {"frequency_cm-1": 267, "symmetry": "Bg", "relative_intensity": null, "raman_active": true, "kinetic_energy": "Li 76%, O 24%", "motion": "stretches Li–O"}, {"frequency_cm-1": 291, "symmetry": "Eu (⊥ c)", "relative_intensity": 50, "raman_active": false, "kinetic_energy": "O 78%, Li 20%", "motion": "stretches Li–O"}, {"frequency_cm-1": 335, "symmetry": "Eu (⊥ c)", "relative_intensity": 6, "raman_active": false, "kinetic_energy": "O 83%"}, {"frequency_cm-1": 339, "symmetry": "Ag", "relative_intensity": null, "raman_active": true, "kinetic_energy": "Li 60%, O 40%"}, {"frequency_cm-1": 354, "symmetry": "Eg", "relative_intensity": null, "raman_active": true, "kinetic_energy": "Li 53%, O 47%"}, {"frequency_cm-1": 383, "symmetry": "Bu", "relative_intensity": null, "raman_active": false, "kinetic_energy": "Li 61%, O 39%"}, {"frequency_cm-1": 394, "symmetry": "Bg", "relative_intensity": null, "raman_active": true, "kinetic_energy": "O 67%, Li 33%", "motion": "stretches Li–O"}, {"frequency_cm-1": 415, "symmetry": "Bg", "relative_intensity": null, "raman_active": true, "kinetic_energy": "Li 70%, O 30%"}, {"frequency_cm-1": 422, "symmetry": "Eu (⊥ c)", "relative_intensity": 41, "raman_active": false, "kinetic_energy": "Li 82%, O 16%", "motion": "stretches Li–O"}, {"frequency_cm-1": 447, "symmetry": "Ag", "relative_intensity": null, "raman_active": true, "kinetic_energy": "Li 97%", "motion": "stretches Li–O"}, {"frequency_cm-1": 477, "symmetry": "Au (∥ c)", "relative_intensity": 79, "raman_active": false, "kinetic_energy": "O 95%", "motion": "stretches Np–O"}, {"frequency_cm-1": 530, "symmetry": "Bg", "relative_intensity": null, "raman_active": true, "kinetic_energy": "O 79%, Li 21%", "motion": "stretches Np–O"}, {"frequency_cm-1": 593, "symmetry": "Eu (⊥ c)", "relative_intensity": 100, "raman_active": false, "kinetic_energy": "O 85%", "motion": "stretches Np–O"}, {"frequency_cm-1": 707, "symmetry": "Ag", "relative_intensity": null, "raman_active": true, "kinetic_energy": "O 97%", "motion": "stretches Np–O"}]}, "structure": {"cell": {"a": 6.654, "c": 4.416}, "sites": [["Li", "8h", 0.1886, 0.4153, 0], ["Np", "2a", 0, 0, 0], ["O", "2b", 0, 0, 0.5], ["O", "8h", 0.0871, 0.7132, 0]], "relaxed_in": "r²SCAN", "starting_structure": "a calculated one from the Materials Project"}, "ground_state": {"method": "r²SCAN", "program": "dft", "energy_above_hull_meV_per_atom": 0, "magnetic_order": "antiferromagnetic"}, "notes_on_the_results": {"notes": ["The Born charges, as means over directions and each element's atoms, are 1.15 for Li, 5.20 for Np and −1.96 for O. A line's dipole needn't follow from the mean Born charges, since their principal values run from −4.96 to −1.11 for O."]}, "run_times": {"this_property": ["r²SCAN finite-difference Γ-point phonons with their ground state (40 atoms, 45 k-points, spin-polarised): 44 min on 16 vCPUs (AMD EPYC).", "r²SCAN single point with Berry-phase polarisation, 17 runs (40 atoms, 4×4×4 k-mesh, spin-polarised): 1.9 to 5.0 min each on 16 vCPUs (AMD EPYC), summing to 56 min.", "HSE06 single point (40 atoms, 16 k-points, spin-polarised): 4.1 min on 16 vCPUs (AMD EPYC).", "HSE06 DFPT permittivity and Born charges with their ground state (40 atoms, 16 k-points, spin-polarised): 18 min on 32 vCPUs (AMD EPYC).", "Together these used 37 vCPU-hours."]}}